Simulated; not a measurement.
{"formula": "EuPd2As2", "space_group": "I4/mmm", "property": "plasma frequency and Fermi velocity", "method": {"name": "r²SCAN", "program": "The DFT code and BoltzTraP2 26.3.1", "known_error": "In our tests on 28 metals, its plasma frequencies missed the measured ones by 13% in the median and were mostly too high, most of all in the magnets Fe and FeSn, at 1.7 and 2.6 times the measured."}, "notes": ["BoltzTraP2 interpolated the bands from 845 irreducible k-points. The sums over the Fermi surface are at 300 K, without spin–orbit coupling, averaged over magnetic domains. The plasma frequency is Drude's, unscreened. All electrons are taken to have one mean free path λ, which isn't calculated. Correlations that make electrons heavier are left out.", "These are the figures of the magnetic order that is given, and can change much with that order.", "The remaining notes are on the crystal's structure and ground state.", "r²SCAN puts Eu's filled 4f levels too high, which narrows the gap of a compound of divalent Eu or closes it, and its volume can be 5% too small.", "r²SCAN can choose the wrong magnetic order in a metal."], "values": {"plasma_frequency_eV": 3.87, "rms_fermi_velocity_1e5_m_per_s": 4.83, "resistivity_times_mean_free_path_1e-16_ohm_m2": 16.4, "lowest_plasma_frequency_eV": 3.61, "highest_plasma_frequency_eV": 4.34, "resistivity_times_mean_free_path_along_best_axis_1e-16_ohm_m2": 13.4, "resistivity_times_mean_free_path_along_worst_axis_1e-16_ohm_m2": 18.5}, "structure": {"cell": {"a": 4.326, "c": 10.321}, "sites": [["Eu", "2a", 0, 0, 0], ["Pd", "4d", 0, 0.5, 0.25], ["As", "4e", 0, 0, 0.3793]], "relaxed_in": "r²SCAN", "starting_structure": "a calculated one from the Materials Project"}, "ground_state": {"method": "r²SCAN", "program": "dft", "energy_above_hull_meV_per_atom": 0, "magnetic_order": "antiferromagnetic"}, "notes_on_the_results": {"notes": ["The plasma frequency is 3.61 eV in the ab plane and 4.34 along c, with a root mean square of 3.87. On their own k-mesh, these sums have 0.47 states per eV and atom at the Fermi level.", "The resistivity times λ is 18.5 × 10⁻¹⁶ Ω m² in the ab plane and 13.4 along c, with a harmonic mean of 16.4."]}, "run_times": {"this_property": ["r²SCAN single point with band energies, 6 runs (10 atoms, 512 k-points, spin-polarised): from 32 s (bands at 134 k-points) to 63 s (bands at 320 k-points) on 16 vCPUs (AMD EPYC), summing to 4.7 min.", "BoltzTraP2, band interpolation and Boltzmann transport, 3 runs (10 atoms, 22 bands): from 12 s (314 irreducible k-points) to 18 s (845 irreducible k-points) on 4 vCPUs (AMD EPYC), summing to 44 s.", "Together these used 78 vCPU-minutes."]}}